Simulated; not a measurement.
{"formula": "Mg4MnPt5", "space_group": "P4/mmm", "property": "electric field gradients and quadrupole couplings", "method": {"name": "r²SCAN", "program": "dft", "known_error": "These runs use the DFT code's usual PAW data, as the ground state did."}, "notes": ["The gradients are for atoms at rest. Vzz is the tensor's principal value of largest size. A coupling is the size of eQVzz/h, for the isotope's tabulated quadrupole moment Q (Stone, IAEA, INDC(NDS)-0833, 2021). A site's number counts its element's sites in the structure's order.", "Spin–orbit coupling is left out, which can move the gradients at and beside Pt. In our tests it moved some heavy elements' by next to nothing, and Bi's in Bi₂Se₃ by over half.", "The gradients are those of the magnetic state, whose order, uneven filling of the orbitals or slight distortion can give a site a gradient or an asymmetry that the structure's symmetry forbids. Where it makes a site's atoms differ, the largest is given. An NQR line leaves out the hyperfine field of that order, which would split it.", "The remaining notes are on the crystal's structure and ground state.", "r²SCAN can give a metal moments that are too large, or that the real one lacks, and can choose the wrong order."], "caution": "Some of these results are doubtful; see the notes after them.", "values": {"sites": {"Mg1": {"Vzz_1e21_V_per_m2": -0.64, "asymmetry": 0.0, "isotope": "25Mg", "quadrupole_coupling_size_MHz": 3.06, "highest_NQR_line_MHz": 0.917}, "Mg2": {"Vzz_1e21_V_per_m2": -0.75, "asymmetry": 0.0, "isotope": "25Mg", "quadrupole_coupling_size_MHz": 3.63, "highest_NQR_line_MHz": 1.09}, "Mn": {"Vzz_1e21_V_per_m2": -2.26, "asymmetry": 0.0, "isotope": "55Mn", "quadrupole_coupling_size_MHz": 18.0, "highest_NQR_line_MHz": 5.41}, "Pt1": {"Vzz_1e21_V_per_m2": 23.3, "asymmetry": 0.0, "Vzz_axis": "along c"}, "Pt2": {"Vzz_1e21_V_per_m2": 16.1, "asymmetry": 0.0, "Vzz_axis": "along c"}, "Pt3": {"Vzz_1e21_V_per_m2": 22.2, "asymmetry": 0.0, "Vzz_axis": "along c"}}}, "structure": {"cell": {"a": 2.944, "c": 17.693}, "sites": [["Mg", "2g", 0, 0, 0.1993], ["Mg", "2g", 0, 0, 0.3997], ["Mn", "1a", 0, 0, 0], ["Pt", "1d", 0.5, 0.5, 0.5], ["Pt", "2h", 0.5, 0.5, 0.0981], ["Pt", "2h", 0.5, 0.5, 0.2995]], "relaxed_in": "r²SCAN", "starting_structure": "a calculated one from the Alexandria database"}, "ground_state": {"method": "r²SCAN", "program": "dft", "energy_above_hull_meV_per_atom": 10, "magnetic_order": "antiferromagnetic"}, "notes_on_the_results": {"notes": ["By Löwdin's projections in the DFT code, Pt1's d orbitals hold 9.40 electrons, and dxy + dx²−y² − (dxz + dyz)/2 − dz² is −0.07, with z along the axis of Vzz; Pt2's d orbitals hold 9.28 electrons, and dxy + dx²−y² − (dxz + dyz)/2 − dz² is −0.06, with z along the axis of Vzz; Pt3's d orbitals hold 9.40 electrons, and dxy + dx²−y² − (dxz + dyz)/2 − dz² is −0.07, with z along the axis of Vzz. These counts move charge from anions to cations, so they compare only between sites with like neighbours, and to about 0.03 electron. A positive imbalance makes Vzz more positive, but uneven p orbitals, which aren't counted, often outweigh it.", "The gradient at Pt1, Pt2 and Pt3 is what is left of large parts that cancel.", "At Mg1, Mg2 and Mn, a coarser mesh of k-points may change the gradient by up to a quarter, or by 0.04 × 10²¹ V/m² where it is small.", "We haven't compared a gradient at Pt1, Pt2 and Pt3 with measurement, so the known error doesn't cover it."]}, "run_times": {"this_property": ["r²SCAN single point with electric field gradients (20 atoms, 675 k-points, spin-polarised): 71 s on 16 vCPUs (Intel Xeon).", "r²SCAN single point with electric field gradients on a coarser k-mesh as a check (20 atoms, 288 k-points, spin-polarised): 2.3 min on 4 vCPUs (Intel Xeon).", "r²SCAN single point (20 atoms, 288 k-points, spin-polarised): 31 s on 16 vCPUs (AMD EPYC).", "Together these used 36 vCPU-minutes."]}}